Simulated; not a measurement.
{"formula": "CaTa2O(P4O13)(P2O7)", "space_group": "C2/m", "property": "point defect", "of": {"defect": "Ta vacancy", "site_is_one_of": [["Ta", "4g", 0, 0.2444, 0], ["Ta", "4i", 0.2867, 0, 0.3209]]}, "method": {"name": "r²SCAN supercell at one k-point, searched from several starting structures in PBEsol, corrected for its size, and set against HSE06's band edges", "program": "VASP 6.6.1, with our DFT code for the band edges and the permittivity, and pydefect 0.10.1 for the correction"}, "notes": ["Charges from +1 to −5 were calculated, in a supercell of 120 atoms whose images lie 10.6 Å apart. There, at one mean-value k-point, away from Γ, VASP relaxed 65 defect structures with PBEsol, and then, with r²SCAN, the best at each charge that the defect held. A relaxation stops, often at its first step in the second functional, once it is predicted to gain under 4 meV more in the first or 8 meV in the second, and that gain is counted. One that runs out of steps may have up to 50 meV left. The size correction (after Kumagai and Oba) uses a static permittivity of 6.7 to 7.9 by axis.", "The band edges are HSE06's, by our DFT code, 4.8 eV apart. Aligned by the mean electrostatic potential, HSE06's valence-band top lies 0.81 eV below r²SCAN's, and its conduction-band bottom 0.31 eV above r²SCAN's, whose gap is 3.70 eV with the supercell's settings. These values leave out spin–orbit coupling, which narrows the ground state's gap by 0.04 eV. Unless it is said below, a deep level stays put while those edges move, so its depth changes by that edge's shift.", "Each charge's spin was chosen at a k-point that splits degenerate levels, and in PBEsol unless another came close there, so a higher one may be the true one. Only the nearest neighbours are listed, so longer bonds may be left out.", "The remaining notes are on the crystal's structure and ground state.", "In a wide-gap oxide of Ti, V, Nb, Ta, Mo or W, the gap in r²SCAN is typically 0 to 15% below the measured edge of absorption, by our tests."], "caution": "Some of these results are doubtful; see the notes after them.", "structure": {"cell": {"a": 13.312, "b": 10.642, "c": 12.413, "beta": 96.08}, "sites": [["Ca", "4i", 0.2248, 0, 0.6334], ["Ta", "4g", 0, 0.2444, 0], ["Ta", "4i", 0.2867, 0, 0.3209], ["P", "4i", 0.1403, 0, 0.9088], ["P", "4i", 0.3434, 0, 0.043], ["P", "8j", 0.0597, 0.2644, 0.6027], ["P", "8j", 0.1108, 0.2399, 0.267], ["O", "4h", 0, 0.3321, 0.5], ["O", "4i", 0.1265, 0, 0.7896], ["O", "4i", 0.2595, 0, 0.9428], ["O", "4i", 0.2779, 0, 0.4601], ["O", "4i", 0.2974, 0, 0.1463], ["O", "8j", 0.0245, 0.1956, 0.3385], ["O", "8j", 0.0573, 0.2386, 0.1497], ["O", "8j", 0.0943, 0.3815, 0.9722], ["O", "8j", 0.0988, 0.1161, 0.9647], ["O", "8j", 0.1014, 0.3701, 0.6764], ["O", "8j", 0.1306, 0.1702, 0.5689], ["O", "8j", 0.1518, 0.364, 0.2991], ["O", "8j", 0.185, 0.1312, 0.2774]], "relaxed_in": "r²SCAN", "starting_structure": "a guess, made by putting other elements into another crystal's structure, and relaxing or resizing it with learned potentials"}, "values": {"stable_charges": null, "transition_levels": null, "formation_energy_with_fermi_level_at_valence_band_top_eV": null, "formation_energy_with_fermi_level_in_mid_gap_eV": null}, "ground_state": {"method": "r²SCAN", "program": "our DFT code", "energy_above_hull_meV_per_atom": 0, "magnetic_order": "none"}, "notes_on_the_results": {"notes": ["The defect's levels aren't settled, since at a charge of 0 and −4 a run didn't finish or didn't settle.", "The study goes on without counting those runs of the defect, so none of the numbers below is settled. As the Fermi level rises through the gap, the defect's charge goes from +1 to 0, then −1, then −3, then −4, then −5. (+1/0) lies 1.39 eV above the valence-band top and 3.43 eV below the conduction-band bottom. (0/−1) lies 2.20 eV above the valence-band top and 2.61 eV below the conduction-band bottom. (−1/−3) lies 2.76 eV above the valence-band top and 2.06 eV below the conduction-band bottom. It takes more than one electron at once, but there the charge −2 lies 0.09 eV higher, so near that a negative U isn't shown. (−3/−4) lies 3.78 eV above the valence-band top and 1.04 eV below the conduction-band bottom. (−4/−5) lies 4.34 eV above the valence-band top and 0.48 eV below the conduction-band bottom.", "At a charge of −5, one O atom nearby moves 1.2 Å away from the site, and then has 1 P at 1.46 Å, while 9 other O atoms move 0.6 to 1.1 Å. At a charge of −4, with one unpaired electron and 81% of the atoms' spin on two O, one O atom nearby moves 1.2 Å away from the site, and then has 1 P at 1.45 Å, while 7 other O atoms move 0.6 to 1.2 Å. At a charge of −3, one O atom nearby moves 1.2 Å, and then has 1 O at 1.49 Å and 1 P at 1.64 Å, while 9 other O atoms move 0.7 to 1.2 Å. At a charge of −1, with two unpaired electrons and 75% of the atoms' spin on four O, one O atom nearby moves 1.3 Å, and then has 1 O at 1.50 Å and 1 P at 1.65 Å, while 3 other O atoms move 0.7 to 1.0 Å. At a charge of 0, with one unpaired electron and 77% of the atoms' spin on two O, one O atom nearby moves 1.4 Å, and then has 1 O at 1.51 Å and 1 P at 1.66 Å, while 5 other O atoms move 0.9 to 1.4 Å, and 4 atoms have between them formed 2 O–O bonds of 1.50 Å.", "Formation energy, not settled: 8.82 eV with the Fermi level in mid-gap (7.63 eV at the valence-band top and 0.78 eV at the conduction-band bottom), under the conditions of growth that favour the defect most, with a chemical potential, counted from the element at 0 K, of −9.56 eV for Ta, in equilibrium with O₂ gas at 1000 K and 1 bar, solid CaP₄O₁₁ from the Materials Project and solid P₂O₅ from the Materials Project. Under the conditions that favour it least, it costs 5.17 eV more.", "At a charge of 0 the defect can capture an electron from the conduction-band bottom, which frees 2.61 eV. Its luminescence isn't settled, since the run at a charge of −1 with the atoms held didn't finish.", "At a charge of +1, 0, −1, −2, −3 and −4 at least one starting structure didn't settle, or rearranged the whole cell, and is left out. It didn't settle on every site, so a lower one may have been missed. At a charge of −3 or above, the vacancy's holes can bond the anions around it in many ways. So further starting structures brought those anions together, or moved one towards the empty site. The most promising new structures, if any, were also relaxed in r²SCAN, and count where it finds them clearly lower. A still lower one isn't ruled out. At a charge of −5 the correction for the cell's size is 6.3 eV. It takes the charge as a point, and hasn't been tested here at so high a charge, so what rests on that state is less sure than usual. Not every starting structure settled in the search for a distortion that traps a hole at a charge of −5, so a lower state at a charge of −4 may have been missed.", "These further numbers aren't settled. At a charge of −4 the search for a trapped hole found one that is bound by 4.85 eV, but its level reached the gap's other edge, where this method can't follow it."], "on_the_method": {"known_error": "This sort of defect wasn't checked systematically, but donors' levels deeper than 0.1 eV were 0.4 eV from measured ones on average, and anion vacancies' 0.6 eV; formation energies were 0.5 eV off for Schottky and Frenkel pairs, nearly all in halides, and a like calculation of neutral oxygen vacancies was 0.8 eV off."}}, "run_times": {"this_property": ["Our DFT code, r²SCAN single point (60 atoms, 16 k-points): 8 s on 16 vCPUs (AMD EPYC).", "Our DFT code, HSE06 single point with band energies (60 atoms, 9 k-points, bands at 1 k-point): 4.2 min on 32 vCPUs (Intel Xeon).", "Our DFT code, r²SCAN single point with band energies (60 atoms, 30 k-points, bands at 4 k-points): 17 s on 16 vCPUs (AMD EPYC).", "Our DFT code, r²SCAN DFPT Γ-point phonons, permittivity and Born charges with their ground state (60 atoms, 16 k-points, further k-points of its own for the field's response): 7.6 min on 16 vCPUs (Intel Xeon).", "pydefect, finite-size charge corrections, 72 runs: 2 to 6 s each on 4 vCPUs, summing to 3.7 min.", "Its runs, timed or not, include those on the perfect crystal, and any on an element, but not those behind its hull of competing phases."]}}